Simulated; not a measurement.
{"formula": "Mg2CuAg", "space_group": "P4/mmm", "property": "orbital make-up of the electronic states", "method": {"name": "r²SCAN, with Löwdin's projections of the states", "program": "our DFT code", "known_error": "In our tests on 61 crystals, our DFT code and VASP agreed within 0.05 eV on a centre and 1 point on a share nine times in ten, but another choice of orbitals often changes a share by 10 to 60% of itself, and typically moves a centre by 0.1 eV, or by 0.3 for an early metal's d and 0.7 for a metal's p."}, "notes": ["Our DFT code projects the states on free atoms' orbitals, made orthogonal by Löwdin's method, and our own script averages over energy, so counts and shares are approximate.", "A shell's centre is the mean energy of the middle 80% of its filled states, over all its element's atoms, and its marks are the means around their 10% and 90% points. Its count includes its share of the bonds, so a formally empty shell has one too.", "Energies are from the Fermi level, and states are counted down to −12 eV. A shell may have gaps between its marks, so its centre is a mean and needn't be a level. Weight in a distant band can pull a mark far out, and the centre too.", "Densities of states are of both spins, and are converged to about 5%, except beside narrow peaks and in dips. Those at the Fermi level are averaged over about 0.1 eV, so beside a steep edge they take in its tail."], "caution": "Some of these results are doubtful; see the notes after them.", "values": {"filled_shells": {"Cu 3d": {"electrons_per_atom": 9.9, "centre_eV": -3.0, "lower_mark_eV": -3.4, "upper_mark_eV": -2.5}, "Ag 4d": {"electrons_per_atom": 9.9, "centre_eV": -5.6, "lower_mark_eV": -6.1, "upper_mark_eV": -4.8}}, "states_at_the_fermi_level_per_eV_per_atom": 0.28, "mean_states_per_eV_per_atom_in_ranges_from_the_fermi_level": {"−1.5 to 0 eV": 0.32, "−0.3 to 0 eV": 0.29, "0 to 0.3 eV": 0.28, "0 to 1.5 eV": 0.25}, "shares_at_the_fermi_level_percent": {"Cu 3d": 5, "Ag 4d": 2, "the rest": 93}, "states_at_the_fermi_level_per_eV_per_atom_of_its_element": {"Cu 3d": 0.055, "Ag 4d": 0.026}}, "structure": {"cell": {"a": 4.539, "c": 3.238}, "sites": [["Mg", "2e", 0, 0.5, 0.5], ["Cu", "1a", 0, 0, 0], ["Ag", "1c", 0.5, 0.5, 0]], "relaxed_in": "r²SCAN", "starting_structure": "a calculated one from the Alexandria database"}, "ground_state": {"method": "r²SCAN", "program": "our DFT code", "energy_above_hull_meV_per_atom": 45, "magnetic_order": "none"}, "notes_on_the_results": {"notes": ["Within 1.5 eV of the Fermi level the density of states, per eV and atom and averaged over about 0.1 eV, is highest (0.36) at −1.00 eV. Within 1.5 eV of the Fermi level it is lowest (0.24) at +1.40 eV.", "The rest of the states lies in shells that aren't named, such as most elements' outer s, or in no orbital, as between the atoms. At the Fermi level it is so large that the named shells are a poor description. Most metals' empty p shells aren't projected on, so their neighbours' counts and shares take in part of that weight."]}, "run_times": {"this_property": ["Our DFT code, r²SCAN single point with density of states (4 atoms, 704 k-points, 4,500-point k-mesh for the density of states): 39 s on 4 vCPUs (Intel Xeon)."]}}